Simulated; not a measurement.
{"formula": "Rb2Nb2P2S11", "space_group": "P2_1/m", "property": "Bader charges", "method": {"name": "r²SCAN+rVV10, with Bader's analysis of the density", "program": "our DFT code", "known_error": "In our tests on over 100 crystals, our DFT code's and VASP's mean charges of an element differed by 0.01 e in the median, and by about 0.3 e at most, in perchlorates, where our DFT code's match a calculation with all the electrons."}, "notes": ["Sites are numbered by element in the order of the structure's list, and are given only where an element's atoms differ by 0.05 e or more.", "A Bader charge is not an oxidation state: in a salt it's usually smaller, and in an alloy it also counts how the atoms share the space.", "Our own script averages the atoms' charges, and gives any maximum of the density on a bond between two like atoms of a non-metal or metalloid to those atoms.", "The remaining notes are on the crystal's structure and ground state.", "The gap in r²SCAN+rVV10 is typically 20 to 30% too narrow, by our tests."], "structure": {"cell": {"a": 6.738, "b": 7.045, "c": 18.313, "beta": 97.98}, "sites": [["Rb", "2e", 0.2272, 0.25, 0.0091], ["Rb", "2e", 0.255, 0.25, 0.4955], ["Nb", "4f", 0.2996, 0.0497, 0.7444], ["P", "2e", 0.6885, 0.25, 0.3955], ["P", "2e", 0.7965, 0.25, 0.1237], ["S", "2e", 0.0512, 0.25, 0.6839], ["S", "2e", 0.4392, 0.25, 0.8488], ["S", "2e", 0.5377, 0.25, 0.1759], ["S", "2e", 0.6127, 0.25, 0.7686], ["S", "2e", 0.7316, 0.25, 0.0139], ["S", "2e", 0.7742, 0.25, 0.5033], ["S", "2e", 0.9055, 0.25, 0.3264], ["S", "4f", 0.0448, 0.5157, 0.8364], ["S", "4f", 0.4887, 0.5204, 0.6396]], "relaxed_in": "r²SCAN+rVV10", "starting_structure": "a measured one from the Crystallography Open Database"}, "values": {"mean_charges_e": {"Rb": 0.85, "Nb": 1.75, "P": 1.66, "S": -0.78}, "charges_of_unlike_sites_e": {"P1": 1.69, "P2": 1.63, "S1": -0.81, "S2": -0.4, "S3": -0.86, "S4": -0.33, "S5": -1.0, "S6": -1.0, "S7": -0.82, "S8": -0.83, "S9": -0.83}, "mean_basin_volumes_Å3": {"Rb": 28.3, "Nb": 12.6, "P": 9.8, "S": 29.8}}, "ground_state": {"method": "r²SCAN+rVV10", "program": "our DFT code", "energy_above_hull_meV_per_atom": 0, "magnetic_order": "none"}, "run_times": {"this_property": ["Our DFT code, r²SCAN+rVV10 single point with Bader charges (34 atoms, 50 k-points): 38 s on 16 vCPUs (AMD EPYC)."]}}